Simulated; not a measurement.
{"formula": "NiSc7Cl12", "space_group": "R-3", "property": "surface energy and band edges", "of": {"face": "(1 1 -2 0)", "termination": "Cl, with Cl at 0.96 Å and Cl at 1.55 Å beneath it as cut"}, "method": {"name": "r²SCAN on a slab, with HSE06 for the band edges that are marked so", "program": "dft", "known_error": "Magnets with a gap are untested, and on ten faces of other crystals ionisation energies were on average 0.8 eV too low in r²SCAN and 0.4 eV off in HSE06, and up to 1.7 and 1.1 too low."}, "notes": ["The slab was started in the crystal's magnetic order, and no other was tried at the face.", "The moments are sizes, for each element's outermost atoms, however deep those lie. Each is within a sphere whose radius is about 0.4 of its atom's shortest bond, so a change in that bond at the face changes the value by that alone.", "The cut isn't flat, but goes round some atoms.", "The cut breaks 5.7 Sc–Cl (2.73 Å) bonds per nm², for the two new faces together.", "The slab's atoms weren't shaken in DFT, so any distortion that orders the orbitals at the face may have been missed. In our tests with a U on six faces whose ions have a choice of orbitals, shaking lowered two surface energies, by 12 and 23%.", "The slab is bare and stoichiometric. A learned potential (PET-OMat) chose its cut and starting positions, from which r²SCAN relaxed it, with its middle held. A reconstruction may have been missed.", "The remaining notes are on the crystal's structure and ground state.", "r²SCAN can choose the wrong magnetic order, or give one to a crystal that really has none."], "caution": "Some of these results are doubtful; see the notes after them.", "values": {"surface_energy_J_per_m2": 0.21, "ionisation_energy_eV": 3.84, "electron_affinity_eV": 3.59, "ionisation_energy_hse06_eV": 4.17, "electron_affinity_hse06_eV": 3.21, "gap_at_face_eV": 0.25, "tensile_surface_stress_averaged_over_directions_N_per_m": 0.0, "outer_atoms_move_out_from_slab_middle_A": {"Cl": -0.09}, "moment_within_spheres_of_topmost_atoms_μB": {"Sc": 0.0}, "their_moment_within_spheres_in_the_crystal_μB": {"Sc": 0.02}}, "structure": {"cell": {"a": 13.258, "c": 9.09}, "sites": [["Ni", "3a", 0, 0, 0], ["Sc", "3b", 0, 0, 0.5], ["Sc", "18f", 0.0439, 0.1662, 0.8481], ["Cl", "18f", 0.0233, 0.5844, 0.6584], ["Cl", "18f", 0.0487, 0.1763, 0.3357]], "relaxed_in": "r²SCAN", "starting_structure": "a calculated one from the Open Quantum Materials Database", "slab": {"atoms": 60, "thickness_A": 19.9, "surface_cell": {"a": 8.23, "b": 9.09, "gamma": 68.4}}}, "ground_state": {"method": "r²SCAN", "program": "dft", "energy_above_hull_meV_per_atom": 0, "magnetic_order": "ferromagnetic", "kind_of_order_is_decided_in_this_method": false}, "notes_on_the_results": {"notes": ["The band edges in HSE06 rest on its gap for the crystal, of 0.96 eV. If this gap lies between the filled and the empty d levels of Ni, HSE06 may overstate it, since in pyrite it sets such levels over 1 eV farther apart than GW does (Zhang and Jiang, 2021, Front. Chem. 9, 747972).", "The remaining notes are on the crystal's structure and ground state.", "The magnetic order is undecided, since the lowest states are too close to rank with confidence. The spins lie 8.2 Å or more apart and hardly couple, so they would be paramagnetic at all but the lowest temperatures.", "Without a U, the gap in r²SCAN of a compound with moments on an open d shell can be several times too narrow."]}, "run_times": {"this_property": ["The learned potential PET-OMat, first guess at the structure, which DFT may not use (20 atoms): 10 s on 4 vCPUs (AMD EPYC).", "The learned potential PET-OMat, screening and relaxations of candidate slabs, 4 runs: from 61 s (at most 96 atoms, 1 face) to 5.4 min (at most 200 atoms, 3 faces) on 16 vCPUs (Intel Xeon), summing to 11 min.", "r²SCAN relaxation in a fixed cell, 7 runs (spin-polarised, cell with vacuum): from 39 s (60 atoms, 9 k-points, 2 steps) to 7.3 min (80 atoms, 6 k-points, 8 steps) on 16 vCPUs, summing to 29 min.", "r²SCAN single point, 14 runs (spin-polarised): from 32 s (40 atoms, 4 k-points, cell with vacuum) to 12 min (120 atoms, 21 k-points, cell with vacuum) on 16 vCPUs, summing to 61 min.", "r²SCAN single point (120 atoms, 21 k-points, spin-polarised, cell with vacuum): 46 min on 32 vCPUs (Intel Xeon).", "r²SCAN single point with band energies, 4 runs (spin-polarised): from 16 s (20 atoms, 54 k-points, bands at 1 k-point) to 14 min (120 atoms, 21 k-points, bands at 11 k-points, cell with vacuum) on 16 vCPUs (Intel Xeon), summing to 25 min.", "r²SCAN single point with band energies (20 atoms, 3×3×3 k-mesh, bands at 1 k-point, spin-polarised): 31 s on 4 vCPUs (Intel Xeon).", "HSE06 single point with band energies (20 atoms, 3×3×3 k-mesh, bands at 3 k-points, spin-polarised): 2.2 min on 16 vCPUs (Intel Xeon).", "PBEsol+U single point (20 atoms, 2×2×2 k-mesh, spin-polarised): 15 s on 4 vCPUs (AMD EPYC).", "HSE06 single point (20 atoms, 3×3×3 k-mesh, spin-polarised): 3.2 min on 16 vCPUs (AMD EPYC).", "HSE06 single point, 2 runs (4 k-points, spin-polarised, cell with vacuum): 6.1 min (40 atoms) and 16 min (60 atoms) on 16 vCPUs (Intel Xeon).", "HSE06 single point (80 atoms, 3 k-points, spin-polarised, cell with vacuum): 22 min on 32 vCPUs (Intel Xeon).", "Together these used 77 vCPU-hours.", "These runs were for 4 cuts of its faces together."]}}